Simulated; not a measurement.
{"step": "CH3CHC(C)O* + O* → CH2CHC(C)O* + OH*", "face": "Ru(10-15)", "about": "Part of a network of reactions for the thermal atomic layer deposition of Ru on itself. The slab was cut from the crystal at rev-vdW-DF2's lattice (a = 2.711, c = 4.276 Å), and is 7.2 Å thick, with its lowest 50% of atoms held. It has narrow (0001) terraces, between steps of both close-packed sorts. In rev-vdW-DF2's tests of this slab with Cl, CO and an adatom, a finer k-mesh than the energies' moved an energy of adsorption by up to 0.01 eV (0.6%), a wider cell (where the site was the same) by 0.01 eV (0.6%), and more held layers by 0.13 eV (7.0%), where the percentages are of those energies' mean size.", "method": "Plane-wave PAW DFT in our DFT code. rev-vdW-DF2 made the structures and vibrations, from starts that learned potentials proposed, and r²SCAN+rVV10, optB88-vdW and RPBE are single points on those structures. optB88-vdW is close kin to rev-vdW-DF2, so their agreement shows little, and RPBE has no dispersion, so it binds large fragments too weakly. A star marks what is adsorbed. Each fragment is alone in its cell on a clean face, where a film that grows is crowded and rough. Energies are electronic, with no zero-point energy unless they say so. The slab is Ru80, with its lowest 40 atoms held, in a cell of 1.35 nm² by 25 Å, with a dipole correction. Its k-mesh is 2×2 shifted for structures and 3×3 for energies, which are extrapolated from a Gaussian smearing of 0.2 eV. Each energy had a search for lower electronic states. rev-vdW-DF2's also tested for a magnet, and the other methods have spin only where it found one. Wavenumbers are with the slab held still, so by the reduced mass the stretch of a bond to one of its atoms is too low, by up to about half where that atom is much the lighter. Reactants and products are each at their lowest found, and apart, from runs that aren't among those timed here. Atoms count as bonded within 1.22 times the sum of their covalent radii plus 0.1 Å, and hollows of different stacking aren't told apart.", "search": "The learned potential PET-MAD began 18 scans and 40 guesses with the bonds half made, and refined the lowest, which it also tried at 24 other places. Another learned potential climbed from 32 copies of the lowest tops. DFT tried 3 of the lowest paths, and a lower one may exist. Moves between sites and conformers are taken to be faster than the step. One calculator jumped between all these structures, which is the likely cause of any warning on its trajectory's energy.", "known_errors": ["Against 15 barriers of small molecules on Ru, Rh, Ir and NiAl, derived from measurements (three are those of functionals that match molecular beams, one of them RPBE), the mean absolute error was 0.41 eV (46% of the mean size) in rev-vdW-DF2, 0.50 (55%) in r²SCAN+rVV10, 0.35 (39%) in optB88-vdW and 0.16 (18%) in RPBE. On average rev-vdW-DF2 put the 7 from the gas 0.56 eV (77%) too low, the 5 splittings on the surface 0.29 eV (31%) too low and the 3 recombinations 0.28 eV (22%) too high. In rev-vdW-DF2, 29 differences between them of over 0.2 eV (0.87 on average) were 58% off, and 86% had the right sign. So rev-vdW-DF2 missed our pass mark (0.2 eV and 25%, with differences under 50% off and 85% right in sign). RPBE met it. Trends between faces are barely tested. No measured case had a halogen, a precursor or a large ligand, or was on Mo or a silicide.", "A random 162 steps were searched again on PET-MAD alone, about three times as hard and from another seed. In rev-vdW-DF2 its top was over 0.1 eV lower (about 14% of a typical barrier) in 24, and that much higher in 11. Only 10 of the lower ones were converged saddles that lead to the products, and those were at most 0.5 eV lower.", "As a test of the program alone, VASP made r²SCAN+rVV10 single points on the same structures for 1099 steps of smaller fragments without spin. Its barriers differed from our DFT code's by a mean 0.004 eV (0.6% of their mean size), and by at most 0.03."], "outcome": "The top is a saddle that was converged on DFT's forces, with a negative curvature along its mode. DFT relaxations from its two sides gave the structures before and after it. Those could stop at 0.05 eV/Å, so either may be a shelf and no true minimum.", "top_above_the_reactants_eV": {"rev-vdW-DF2": 1.64, "r²SCAN+rVV10": 1.71, "optB88-vdW": 1.74, "RPBE": 1.92, "range": "0.28 eV, 16% of their mean size (0.10 eV without RPBE)"}, "reaction_energy_eV": {"rev-vdW-DF2": 0.12, "r²SCAN+rVV10": 0.08, "optB88-vdW": 0.16, "RPBE": 0.25, "range": "0.17 eV, 111% of their mean size (0.08 eV without RPBE)", "signs": "agree"}, "rates": {"about": "By transition-state theory, at kT/h over the highest in free energy of the top and the two sides, with no tunnelling, diffusion or count of equivalent paths. Where two fragments meet, a constant is per site, and is to be multiplied by both coverages. The adsorbate's atoms vibrate harmonically on a rigid slab, with imaginary modes and those under 50 cm⁻¹ raised to that, which understates the entropy of what is loosely bound.", "°C": [200, 300, 400], "forward": {"rev-vdW-DF2_zero_point_change_to_the_top_eV": -0.15, "rev-vdW-DF2_prefactor_over_the_top_at_300_°C_per_s": "1.6e+12", "log10_rate_constant_per_s": {"rev-vdW-DF2": [-3.6, -0.8, 1.1], "r²SCAN+rVV10": [-4.4, -1.5, 0.6], "optB88-vdW": [-4.7, -1.7, 0.4], "RPBE": [-6.7, -3.3, -1.0], "range": [3.1, 2.5, 2.1], "range_without_RPBE": [1.1, 0.9, 0.7]}}, "backward": {"rev-vdW-DF2_zero_point_change_to_the_top_eV": -0.14, "rev-vdW-DF2_prefactor_over_the_top_at_300_°C_per_s": "1.9e+12", "log10_rate_constant_per_s": {"rev-vdW-DF2": [-2.4, 0.2, 2.0], "r²SCAN+rVV10": [-3.5, -0.8, 1.2], "optB88-vdW": [-3.0, -0.4, 1.5], "RPBE": [-4.1, -1.2, 0.8], "range": [1.7, 1.4, 1.2], "range_without_RPBE": [1.1, 1.0, 0.8]}}}, "in_rev-vdW-DF2": {"apart": {"CH3CHC(C)O*": "C to 3 Ru; C to 2 Ru; O to 1 Ru; C to 1 Ru", "O*": "O to 2 Ru", "CH2CHC(C)O*": "C to 3 Ru; C to 2 Ru; O to 1 Ru; C to 1 Ru (×2)", "OH*": "O to 2 Ru"}, "along_the_path": {"before": {"eV_against_the_top_on_the_structures_mesh": -0.86, "parting_C6–H7_Å": 1.16, "forming_H7–O10_Å": 3.02, "bonded": "C to 3 Ru; C to 2 Ru; O to 1 Ru; C to 1 Ru (×2); O to 3 Ru"}, "top": {"eV_against_the_top_on_the_structures_mesh": 0.0, "parting_C6–H7_Å": 1.43, "forming_H7–O10_Å": 1.38, "bonded": "C to 3 Ru; C to 2 Ru; O to 1 Ru; C to 1 Ru (×2); O to 2 Ru"}, "after": {"eV_against_the_top_on_the_structures_mesh": -0.83, "parting_C6–H7_Å": 3.56, "forming_H7–O10_Å": 0.97, "bonded": "C to 3 Ru; C to 2 Ru; O to 1 Ru; C to 1 Ru (×2); O to 3 Ru"}}, "at_the_top": {"bonds_to_the_slab_Å": {"C1–Ru(s)": [2.02, 2.05, 2.07], "C2–Ru(s)": [2.41, 2.51], "O3–Ru(s)": [2.0], "C4–Ru(s)": [2.12], "C6–Ru(s)": [2.33], "O10–Ru(s)": [2.02, 2.04]}, "own_bonds_Å": {"C1–C2": 1.47, "C2–O3": 1.33, "C2–C4": 1.45, "C4–C6": 1.46}, "bader_charge_e": -1.66, "bader_charges_e": {"C1": -0.51, "C2": 0.58, "O3": -1.01, "C4": -0.11, "C6": -0.2, "O10": -0.9}, "work_function_eV": {"clean": 4.87, "with_it": 4.81}, "d_band_centre_of_the_bonded_atoms_when_clean_eV": -1.44, "largest_move_of_a_slab_atom_Å": 0.13, "wavenumbers_cm-1": "1498i 129 181 221 249 281 318 364 399 438 474 536 551 599 615 630 801 857 894 993 1094 1126 1187 1223 1310 1351 1411 2987 3054 3086", "structure_Å": "C1 0.00 0.00 -0.03; C2 0.95 0.15 1.08; O3 1.64 -0.91 1.52; C4 1.21 1.47 1.64; H5 0.38 2.18 1.66; C6 2.50 1.79 2.24; H7 3.27 2.72 1.46; H8 3.11 0.96 2.59; H9 2.45 2.62 2.96; O10 3.76 3.92 1.00; Ru(s) 0.18 1.44 -1.51; Ru(s) 0.50 -1.35 -1.49; Ru(s) -1.92 -0.19 -0.63; Ru(s) 2.42 1.66 -0.09; Ru(s) 2.79 -1.07 -0.11; Ru(s) 4.41 3.25 -0.82; Ru(s) 2.17 4.39 -0.15"}}, "run_times": ["a search for a fragment's poses with the learned potential PET-MAD (89 atoms): 644 s on 16 vCPUs (AMD EPYC).", "a search for a step's saddles with the learned potential PET-MAD (90 atoms): 1,363 s on 16 vCPUs (AMD EPYC).", "rev-vdW-DF2 search for a saddle and its ends in our DFT code, with the learned potential PET-MAD choosing the steps, 2 runs (90 atoms): 1,148 to 3,551 s each on 16 vCPUs (Intel Xeon).", "rev-vdW-DF2 relaxation of a slab in our DFT code (80 atoms): 45 s on 16 vCPUs (AMD EPYC).", "rev-vdW-DF2 single point on a slab in our DFT code, with a search for lower electronic states, 3 runs (80 to 90 atoms): 31 to 493 s each on 16 vCPUs (AMD EPYC).", "r²SCAN+rVV10 single point on a slab in our DFT code, with a search for lower electronic states, 2 runs (80 to 90 atoms): 170 to 351 s each on 16 vCPUs (AMD EPYC).", "optB88-vdW single point on a slab in our DFT code, with a search for lower electronic states, 2 runs (80 to 90 atoms): 45 to 68 s each on 16 vCPUs (AMD EPYC).", "RPBE single point on a slab in our DFT code, with a search for lower electronic states, 2 runs (80 to 90 atoms): 39 to 224 s each on 16 vCPUs (AMD EPYC, Intel Xeon).", "searches for saddles and their ends with a learned potential, and not DFT (90 atoms): 26 s on one shared H100.", "rev-vdW-DF2 force constants of an adsorbate by finite differences in our DFT code, 2 runs (90 atoms): 754 to 3,025 s each on 16 vCPUs (AMD EPYC, Intel Xeon)."]}